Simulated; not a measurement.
{"material": "amorphous SiO₂/largely crystalline HfO₂ with an oxide layer of 75% Ba and 25% Ga", "family": "dipole layers between amorphous silica and largely crystalline hafnia", "design": {"dopant": "Ba", "codopant": "Ga", "share": 25}, "added_cations_1e14_per_cm2": {"Ba": 5.44, "Ga": 1.81}, "method": "Learned potentials made this structure. NEP89 quenched the two films, and PET-MAD relaxed them, and then, with every mass set to 25 u, melted the middle of the stack at 5000 K, held it at 3200 K for 4.5 ps, cooled it to 1400 K in 9 ps and then to 100 K, and relaxed it. r²SCAN at 500 eV (PAW, Γ point, dipole correction) then relaxed it for up to 12 steps, towards 0.12 eV/Å. Atoms tagged 0 stayed where the potentials put them, and those tagged 2 moved as one body. The undoped stacks' and crystalline oxides' values were calculated beforehand in the DFT code, with the same PAW files. A threshold shift is the vacuum step of a blank, which is the same stack with a layer of HfO₂, less this stack's.", "check_against_measurements": "This method missed its check: for six elements, differences between mean shifts were 0.32 V off, where 0.25 was allowed and predicting no change gives 0.44. That supports a large change's direction, and not its size. The other quantities are unchecked. No measured shift was compared for Ba. No measured shift was compared for Ga.", "limits": "There is no silicon channel, gate metal or fixed charge, and the layer was put at the interface by hand. The potentials have no explicit long-range electrostatics. PET-MAD's energies favour large dipoles more than r²SCAN's do, so it probably exaggerates differences between layers. The slab's free faces can set its gap. The melt's height is fixed by an assumed volume for each oxide, which the added thickness mostly repeats.", "note": "This is one small glass. Its step scatters from glass to glass by 0.6 to 1.2 V, depending on the layer, so only the mean of many is a prediction. A state's shares are as the DFT code divides it among the atoms, and another division would give other shares.", "zero_of_the_shifts": "The blank only adds HfO₂ to HfO₂, which should shift nothing, yet its vacuum step lies 0.26 ± 0.05 V from that of the stack with no layer, for an unknown cause. So the zero of these shifts is unsure by about that much, and those from the blank were mostly more negative than the measured ones.", "threshold_shift_of_all_cells_V": {"mean": -0.986, "standard_error": 0.088, "cells": 128, "mean_from_the_stack_with_no_layer": -0.721}, "r2SCAN": {"vacuum_step_hafnia_less_silica_eV": -3.173, "slab_gap_eV": 1.187, "highest_filled_state_shares": {"O": 0.93, "Si": 0.07, "Hf": 0.0, "Ba": 0.0, "Ga": 0.0}, "lowest_empty_state_shares": {"O": 0.41, "Si": 0.0, "Hf": 0.58, "Ba": 0.01, "Ga": 0.01}, "threshold_shift_V": 2.406, "largest_force_left_eV_per_angstrom": 0.619, "dopants": {"Ba": {"effective_coordination_number": 5.14, "oxygen_bond_angstrom": 2.699, "share_of_its_oxygens_on_Si": 0.5, "share_of_its_oxygens_on_Hf": 0.54}, "Ga": {"effective_coordination_number": 4.34, "oxygen_bond_angstrom": 1.881, "share_of_its_oxygens_on_Si": 0.0, "share_of_its_oxygens_on_Hf": 0.88}}, "Si_O_Si_bridges": 43, "oxygens_on_one_Si": 10, "O_O_bonds": 0}, "structure_from_the_learned_potentials": {"cell_angstrom": [10.5, 10.5, 30.0], "elements": "O Si Si O O Si Si O O Si O O O O O O Si Si O O O O O Si O O O O O Si O O Si Si Si O O O O O Si O Si O O Si O Si O O O O O O Si Si Si O Si O Si O O O O O Si Si Si O O O O O Hf O O O O O Hf O Hf O Hf O O O O Hf O O O O O Hf O Hf Hf O Hf O O Hf Hf O O O O Hf O O Hf O O Hf Hf O Hf Hf O Hf Hf O O O Hf O O O O Hf O Hf O O Hf Hf O O O O O O Ba O Ba O Ga O O O O Ba Ba Ba O Ga Ba O O", "tags": "10001001011011011111001100001111101001110010110010011001110010110010011122221221212122121122222112222121121211221221121211111121211221122211111111111111111111111", "positions_angstrom": [[2.877, 4.388, 10.228], [0.858, 0.258, 6.833], [0.683, 7.931, 6.486], [0.767, 7.976, 8.116], [1.062, 8.62, 12.64], [5.648, 7.048, 6.74], [1.409, 3.101, 6.898], [3.877, 1.374, 12.785], [6.904, 7.275, 5.688], [2.051, 4.851, 13.859], [10.355, 9.991, 14.621], [8.52, 2.298, 8.361], [2.627, 6.967, 10.758], [2.884, 4.623, 15.251], [2.857, 6.079, 8.205], [9.558, 5.809, 12.093], [2.379, 1.941, 12.5], [2.331, 8.318, 11.594], [8.056, 9.381, 11.491], [1.958, 9.276, 10.371], [10.346, 3.455, 6.64], [1.143, 9.414, 5.952], [0.514, 5.361, 14.427], [9.028, 0.013, 10.857], [4.306, 6.373, 6.084], [8.108, 4.556, 7.139], [7.948, 8.412, 7.772], [8.141, 2.042, 5.888], [3.916, 3.902, 17.456], [8.079, 2.841, 9.796], [6.169, 7.723, 12.115], [0.571, 5.643, 9.879], [4.399, 10.326, 13.023], [8.178, 8.204, 6.152], [2.519, 3.789, 16.628], [1.36, 10.481, 8.356], [1.685, 6.778, 5.958], [1.88, 3.33, 13.248], [6.218, 9.311, 9.749], [1.587, 0.762, 13.352], [8.206, 0.493, 6.441], [6.148, 6.028, 7.888], [9.594, 5.327, 10.497], [6.993, 0.261, 7.536], [8.632, 4.209, 14.126], [0.477, 10.062, 13.153], [1.627, 2.932, 8.486], [8.802, 3.104, 6.964], [9.924, 9.686, 9.798], [5.395, 8.51, 7.469], [6.852, 3.969, 9.39], [9.233, 3.726, 10.546], [1.987, 2.055, 10.967], [9.749, 0.4, 6.956], [2.838, 5.842, 6.611], [2.758, 2.822, 9.68], [6.458, 9.048, 11.322], [2.731, 6.006, 13.082], [6.639, 9.308, 8.205], [1.596, 1.596, 6.265], [9.393, 5.556, 13.716], [2.412, 4.269, 6.326], [1.939, 2.334, 16.308], [8.132, 1.37, 10.585], [9.667, 7.594, 5.962], [8.064, 9.692, 5.447], [2.222, 5.764, 9.723], [0.899, 9.18, 9.207], [7.376, 5.182, 8.457], [8.479, 5.955, 9.452], [8.918, 6.853, 14.597], [4.114, 2.135, 9.32], [4.596, 6.494, 22.742], [4.266, 8.243, 24.553], [3.117, 9.993, 24.127], [7.075, 4.744, 24.507], [6.004, 4.603, 20.93], [9.519, 8.246, 24.55], [7.117, 9.997, 22.547], [8.047, 7.183, 18.581], [0.454, 1.244, 23.021], [0.595, 4.709, 20.85], [5.71, 4.743, 23.028], [9.178, 5.195, 17.049], [3.12, 2.993, 24.125], [1.822, 4.749, 24.503], [8.509, 8.329, 20.661], [7.123, 6.488, 22.545], [3.472, 0.055, 19.147], [7.275, 9.947, 20.46], [4.593, 2.994, 22.734], [4.592, 9.996, 22.742], [9.845, 6.497, 22.737], [1.821, 1.244, 24.493], [9.518, 4.749, 24.553], [9.786, 8.301, 19.062], [0.617, 8.262, 20.871], [8.373, 6.494, 24.13], [5.708, 1.246, 23.032], [9.516, 1.239, 24.549], [8.372, 2.995, 24.135], [0.955, 1.217, 20.875], [1.868, 2.998, 22.541], [1.949, 3.127, 20.487], [4.716, 4.392, 19.249], [7.124, 2.994, 22.549], [0.69, 9.982, 18.894], [9.844, 2.998, 22.745], [8.581, 1.226, 20.763], [9.991, 1.198, 19.359], [9.838, 9.994, 22.732], [7.077, 8.243, 24.499], [9.961, 4.52, 18.762], [1.868, 9.991, 22.54], [1.872, 6.493, 22.54], [7.433, 3.007, 20.392], [7.103, 6.581, 20.314], [4.262, 1.248, 24.553], [0.747, 6.539, 16.442], [3.12, 6.493, 24.128], [3.017, 4.981, 20.137], [2.101, 9.787, 20.345], [1.765, 6.532, 20.442], [5.623, 6.14, 18.968], [8.42, 4.863, 20.104], [9.963, 7.976, 16.982], [0.459, 4.748, 23.026], [3.746, 2.576, 19.972], [1.825, 8.246, 24.497], [8.778, 2.758, 18.71], [2.996, 8.002, 19.959], [8.372, 9.993, 24.129], [7.074, 1.248, 24.508], [8.01, 6.95, 16.512], [5.978, 8.329, 20.814], [4.265, 4.739, 24.548], [0.458, 8.247, 23.022], [5.706, 8.245, 23.029], [0.421, 6.519, 18.876], [6.0, 1.187, 20.934], [6.078, 2.847, 18.872], [6.155, 10.447, 18.645], [7.872, 1.178, 16.062], [0.725, 2.832, 18.929], [4.684, 8.209, 17.945], [1.332, 4.748, 17.297], [4.78, 6.981, 14.037], [8.69, 10.134, 18.695], [4.903, 1.216, 19.407], [3.57, 9.041, 12.347], [9.933, 0.353, 12.176], [7.122, 8.804, 16.456], [6.359, 6.083, 16.039], [2.198, 10.24, 16.037], [6.825, 3.603, 16.288], [7.753, 9.708, 14.129], [5.817, 10.305, 12.214], [7.447, 10.427, 17.272], [10.135, 2.347, 14.975], [4.518, 9.921, 14.576], [2.331, 7.581, 16.408]]}, "structure_after_r2SCAN": {"cell_angstrom": [10.5, 10.5, 30.0], "elements": "O Si Si O O Si Si O O Si O O O O O O Si Si O O O O O Si O O O O O Si O O Si Si Si O O O O O Si O Si O O Si O Si O O O O O O Si Si Si O Si O Si O O O O O Si Si Si O O O O O Hf O O O O O Hf O Hf O Hf O O O O Hf O O O O O Hf O Hf Hf O Hf O O Hf Hf O O O O Hf O O Hf O O Hf Hf O Hf Hf O Hf Hf O O O Hf O O O O Hf O Hf O O Hf Hf O O O O O O Ba O Ba O Ga O O O O Ba Ba Ba O Ga Ba O O", "tags": "10001001011011011111001100001111101001110010110010011001110010110010011122221221212122121122222112222121121211221221121211111121211221122211111111111111111111111", "positions_angstrom": [[2.953, 4.264, 10.215], [0.858, 0.258, 6.833], [0.683, 7.931, 6.486], [0.767, 7.976, 8.116], [0.955, 8.284, 12.393], [5.648, 7.048, 6.74], [1.409, 3.101, 6.898], [3.998, 1.17, 12.845], [6.904, 7.275, 5.688], [1.77, 4.289, 13.758], [10.454, 9.533, 14.465], [8.52, 2.298, 8.361], [2.792, 6.742, 10.832], [2.259, 4.02, 15.322], [2.857, 6.079, 8.205], [9.53, 5.698, 11.924], [2.464, 1.556, 12.318], [2.362, 8.129, 11.512], [8.044, 9.348, 11.442], [2.078, 9.078, 10.267], [10.346, 3.455, 6.64], [1.143, 9.414, 5.952], [0.189, 4.766, 14.192], [9.015, 0.018, 10.9], [4.306, 6.373, 6.084], [8.108, 4.556, 7.139], [7.948, 8.412, 7.772], [8.141, 2.042, 5.888], [3.571, 2.619, 17.043], [8.081, 2.827, 9.78], [6.356, 7.415, 11.72], [0.654, 5.611, 9.817], [4.335, 10.024, 13.15], [8.178, 8.204, 6.152], [2.088, 2.775, 16.395], [1.36, 10.481, 8.356], [1.685, 6.778, 5.958], [1.722, 2.795, 13.12], [6.18, 9.387, 9.745], [1.79, 0.202, 12.95], [8.206, 0.493, 6.441], [6.148, 6.028, 7.888], [9.663, 5.27, 10.333], [6.993, 0.261, 7.536], [8.55, 3.411, 13.28], [0.507, 9.748, 12.984], [1.627, 2.932, 8.486], [8.802, 3.104, 6.964], [9.989, 9.71, 9.893], [5.395, 8.51, 7.469], [6.852, 3.969, 9.39], [9.314, 3.684, 10.406], [2.306, 1.799, 10.781], [9.749, 0.4, 6.956], [2.838, 5.842, 6.611], [2.943, 2.717, 9.499], [6.47, 8.936, 11.259], [2.65, 5.381, 13.092], [6.639, 9.308, 8.205], [1.596, 1.596, 6.265], [9.187, 4.865, 13.312], [2.412, 4.269, 6.326], [1.451, 1.452, 15.821], [8.147, 1.381, 10.623], [9.667, 7.594, 5.962], [8.064, 9.692, 5.447], [2.303, 5.632, 9.699], [0.899, 9.18, 9.207], [7.376, 5.182, 8.457], [8.525, 5.952, 9.378], [8.298, 5.874, 14.233], [4.302, 2.241, 8.974], [4.194, 5.189, 22.368], [3.864, 6.939, 24.179], [2.716, 8.689, 23.753], [6.673, 3.439, 24.133], [5.594, 3.287, 20.561], [9.118, 6.942, 24.176], [6.716, 8.692, 22.174], [7.648, 5.836, 18.203], [0.052, -0.061, 22.647], [0.191, 3.417, 20.454], [5.309, 3.438, 22.655], [8.985, 3.927, 16.656], [2.719, 1.689, 23.751], [1.421, 3.444, 24.129], [8.075, 7.036, 20.277], [6.722, 5.183, 22.172], [3.018, -1.201, 18.762], [6.825, 8.643, 20.076], [4.192, 1.689, 22.36], [4.19, 8.692, 22.369], [9.443, 5.193, 22.364], [1.42, -0.061, 24.119], [9.117, 3.444, 24.18], [9.328, 7.05, 18.661], [0.209, 6.985, 20.531], [7.972, 5.19, 23.756], [5.307, -0.059, 22.658], [9.115, -0.065, 24.175], [7.97, 1.69, 23.762], [0.526, -0.074, 20.522], [1.466, 1.693, 22.167], [1.524, 1.834, 20.096], [4.33, 3.103, 18.887], [6.722, 1.69, 22.175], [0.24, 8.704, 18.549], [9.442, 1.693, 22.371], [8.136, -0.088, 20.42], [9.534, -0.104, 19.006], [9.436, 8.689, 22.358], [6.676, 6.939, 24.125], [9.557, 3.227, 18.434], [1.466, 8.686, 22.166], [1.471, 5.189, 22.167], [7.02, 1.718, 20.008], [6.707, 5.282, 19.932], [3.861, -0.056, 24.179], [0.535, 5.416, 16.405], [2.719, 5.188, 23.754], [2.642, 3.693, 19.798], [1.665, 8.496, 19.98], [1.391, 5.265, 20.067], [5.232, 4.84, 18.598], [8.01, 3.587, 19.788], [9.534, 6.728, 16.599], [0.057, 3.443, 22.652], [3.317, 1.292, 19.591], [1.423, 6.941, 24.124], [8.373, 1.498, 18.419], [2.628, 6.741, 19.704], [7.97, 8.689, 23.755], [6.673, -0.056, 24.134], [7.565, 5.5, 16.143], [5.556, 7.03, 20.458], [3.863, 3.435, 24.174], [0.056, 6.943, 22.648], [5.305, 6.94, 22.655], [-0.017, 5.34, 18.568], [5.551, -0.133, 20.566], [5.646, 1.522, 18.504], [5.686, 9.137, 18.269], [7.367, -0.08, 15.73], [0.308, 1.475, 18.543], [4.276, 6.894, 17.547], [1.069, 3.597, 17.393], [5.158, 5.594, 12.855], [8.212, 8.858, 18.317], [4.476, -0.064, 19.032], [3.551, 8.746, 12.431], [9.885, 0.233, 12.277], [6.677, 7.435, 16.082], [6.072, 4.483, 15.513], [1.982, 9.392, 16.036], [5.552, 1.851, 15.352], [8.099, 8.4, 13.932], [5.818, 9.899, 12.467], [6.946, 9.108, 16.858], [9.508, 1.654, 14.771], [4.263, 9.848, 14.738], [1.923, 6.674, 16.574]]}, "run_times": ["melt and quench of 2 cells with the learned potential PET-MAD, 64 runs (161 atoms): 2,061 to 5,702 s each on 4 vCPUs (AMD EPYC, Intel Xeon).", "r²SCAN relaxation, 128 runs (161 atoms): 118 to 1,322 s each on 16 vCPUs (AMD EPYC, Intel Xeon).", "HSE06 single point, 4 runs (161 atoms): 533 to 965 s each on 16 vCPUs (AMD EPYC, Intel Xeon)."]}